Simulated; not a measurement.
{"formula": "K2B2Se7", "space_group": "C2/c", "property": "refractive index and optical absorption", "method": {"name": "r²SCAN+rVV10 by independent particles, moved to HSE06's gap, without excitons, local fields, phonons or spin–orbit coupling", "program": "dft", "known_error": "In our tests on 54 crystals with direct gaps over 1.2 eV, it missed the refractive index measured below the gap by 3% on average, while Abbe numbers were about a quarter too high, and absorption near the edge was often only half the measured."}, "notes": ["The onsets share the error of HSE06's gap. In our tests on 150 semiconductors to which it gave 1 to 4 eV, HSE06 missed the measured gap by 0.3 eV on average, and was up to about 1 eV too narrow in ionic ones.", "The remaining notes are on the crystal's structure and ground state.", "The gap in r²SCAN+rVV10 is typically 20 to 30% too narrow, by our tests."], "structure": {"cell": {"a": 15.481, "b": 7.004, "c": 12.122, "beta": 120.4}, "sites": [["K", "8f", 0.1026, 0.2237, 0.0215], ["B", "8f", 0.1167, 0.2743, 0.348], ["Se", "4e", 0, 0.4643, 0.25], ["Se", "8f", 0.0828, 0.0069, 0.2677], ["Se", "8f", 0.1288, 0.3, 0.5231], ["Se", "8f", 0.2303, 0.3874, 0.3302]], "relaxed_in": "r²SCAN+rVV10", "starting_structure": "a measured one from the Crystallography Open Database"}, "values": {"refractive_index_at_long_wavelengths": 2.3, "electronic_permittivity": 5.3, "refractive_index_at_589_nm": 2.45, "refractive_index_at_589_nm_by_polarisation": {"along b": 2.23, "at 16° from c": 2.29, "at 47° from a": 2.8}, "birefringence_at_long_wavelengths": 0.426, "birefringence_at_589_nm": 0.566, "abbe_number": 9.9, "onset_of_direct_absorption_at_1_per_μm_eV": 3.02, "onset_above_band_gap_eV": 0.32, "onset_of_direct_absorption_at_10_per_μm_eV": 3.23, "direct_absorption_at_589_nm_per_μm": 0, "efficiency_of_an_ideal_solar_cell_0.5_μm_thick_by_direct_absorption_percent": 4.1}, "ground_state": {"method": "r²SCAN+rVV10", "program": "dft", "energy_above_hull_meV_per_atom": 0, "magnetic_order": "none"}, "notes_on_the_results": {"notes": ["Every transition is moved up by 0.71 eV, which makes the least direct gap 2.85 eV, as in HSE06. The band gap in HSE06 is 2.70 eV, and without phonons nothing is absorbed between the two.", "The transition across r²SCAN+rVV10's least direct gap, at Γ, is forbidden or nearly so: its Kane energy 2|p|²/m is under 0.01 eV. The first transition at that point whose mean Kane energy is 1 eV or more lies 0.59 eV higher.", "Some polarisation reaches 1 per μm at 3.00 eV, and at 3.09 eV all of them do, a spread of 0.09 eV. The first polarisation lies nearly perpendicular to the ab plane and the last along b, 90° apart.", "Up to 10 eV, the mean ε₂, smoothed by 0.1 eV, has peaks of 5.4 at 3.6 eV, 5.7 at 5.3 eV, 5.7 at 6.1 eV and 7.2 at 7.7 eV.", "Sunlight (AM1.5G) offers 4.0 mA/cm² above the band gap of 2.70 eV, of which a film 500 nm thick on a mirror, with no reflection at its front, absorbs 1.9 by direct transitions. With only the radiative loss of a perfect absorber with that gap, a film's efficiency would be 4.1%."]}, "run_times": {"this_property": ["HSE06 single point with band energies (22 atoms, 24 k-points, bands at 6 k-points): 58 s on 32 vCPUs (Intel Xeon).", "r²SCAN+rVV10 single point with independent-particle optics (22 atoms, 30 k-points, 239 bands, k·p interpolation between the k-points): 44 s on 16 vCPUs (AMD EPYC).", "r²SCAN+rVV10 single point with independent-particle optics (22 atoms, 30 k-points, 1 k-point for the optics, 39 empty bands): 24 s on 16 vCPUs (AMD EPYC).", "Together these used 49 vCPU-minutes."]}}